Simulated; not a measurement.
{"conductor": "Mo (bcc)", "grain_boundary": "asymmetric 61.9° boundary (1 -5 5)/(-7 -1 1) (Σ17)", "guest": "O", "series": ["One O atom in each repeat of the asymmetric 61.9° boundary (1 -5 5)/(-7 -1 1) (Σ17) of Mo (bcc)"], "method_of_the_energies": "Plane-wave PAW DFT in our DFT code, at 0 K, without vibrations or spin–orbit coupling. The periodic cell has 276 atoms, and two boundaries about 15 Å apart, which an inversion makes alike. r²SCAN relaxed its atoms (to 0.015 eV/Å, on a coarser mesh, and without the program's test for saddles) and its third vector. The energies are single points on a mesh of 14 k-points in the whole zone, in a single layer along the normal, with a Gaussian smearing of 0.15 eV extrapolated to none, and with the search for lower electronic states on. Those in PBEsol and RPBE are on r²SCAN's structures, scaled evenly to each method's own bulk volume. The plane waves fade out smoothly around 540 eV in r²SCAN, 510 eV in PBEsol and 510 eV in RPBE. The segregation energy is the cost of moving the guest to the boundary from the perfect crystal, so a negative one favours the boundary. In the perfect crystal the guest has the lowest of 3 forms that r²SCAN relaxed, in holes that a learned potential proposed or in an atom's place. That cell is fixed, and has 144 sites and 64 k-points. Any of the host's atoms that are gained or lost count at the bulk's energy. The clean boundary has the same cutoffs and k-points.", "method_of_the_resistance": "Landauer transmission at zero bias between two semi-infinite perfect crystals, from plane-wave PAW DFT in our DFT code, in r²SCAN, PBEsol and LAK (the meta-GGA of Lebeda, Aschebrock and Kümmel), all on one structure. The junction's potential comes from a slab of 411 atoms, with about 15 Å or more of each crystal, k-points that span 38 Å or more, a Gaussian smearing of 0.1 eV and no search for lower electronic states. Each crystal's potential comes from a bulk run of its own. The plane waves fade out smoothly around 540 eV in r²SCAN, 510 eV in PBEsol and 570 eV in LAK. The conductance per area, G, is averaged over the electrons' energies at 300 K, with the atoms at rest, and is summed over 38 inequivalent k-points in r²SCAN, on a fixed mesh of 12×6. With G₁ and G₂ the perfect crystals' ballistic conductances, the specific resistance is 1/G − (1/G₁ + 1/G₂)/2, a formula that takes the arriving electrons' directions to be randomised. 1 fΩ m² is 10⁻¹⁵ Ω m². The junction is one boundary of the periodic cell, cut midway to the next on each side, and not relaxed again. The program's second, refined self-consistent run was left out.", "structure_found_by": "The clean boundary is the lowest that r²SCAN relaxed after a search on learned potentials. The learned potential PET-MAD relaxed one O atom in each of 236 of the boundary's holes, which gave 60 unlike sites that lie within 4 Å of its plane and beside a disturbed atom. This series takes that potential's three lowest, and others spread evenly over its ranks. This one was number 2 from the lowest, and r²SCAN relaxed it, with no annealing. The guests repeat with the cell.", "tests": "For three lone O and C atoms at such boundaries in Ru and Cu, finer meshes at the boundary changed the segregation energy by at most 0.025 eV (2.5%). A finer sum over k-points, with 15 Å of each crystal in place of 11, changed the added resistance by at most 3% of itself. Thicker grains weren't tested with a guest. Without one, grains about 1.7 times as thick changed the resistance by 7% in MoSi2, by 4% in Cu and by under 2% in seven other conductors. On 15 ordered grain boundaries in 11 conductors, 25 Å of each crystal in the slab changed the resistance by at most 0.5%. As a second code, SIESTA with TBtrans repeated 21 of our smaller general boundaries and faults in PBEsol, on the same structures and by the same formula. Of those, 9 had guests, and all were drawn at random. Our DFT code's whole resistance differed from SIESTA's by a median 0.9%, and by at most 19%.", "lab_check": "We found no usable measurement of what a known amount of an impurity adds to a boundary's resistance. On elemental metals' clean boundaries this method missed its lab check, as in earlier studies, since real polycrystals resisted up to several times as much. These energies haven't been compared with measurements.", "geometry": {"chosen": "At random, from the boundaries with unlike planes on the two sides that fit a small periodic cell, are turned by over 15° and lie over 10° from a symmetric one, leaving out those near Σ3 to Σ11. It stands for a general boundary, but isn't a draw from a real film's.", "lower grain": {"plane": "(1 -5 5)", "along_x": "[0 -1 -1]"}, "upper grain": {"plane": "(-7 -1 1)", "along_x": "[0 -1 -1]"}, "disorientation_deg": 61.9, "that_smallest_equivalent_rotation's_axis_from_the_boundary's_normal_deg": 37, "sigma": 17, "largest_strain_of_either_grain_in_the_plane_percent": 0.0, "r²SCAN_lattice_constants_A": [3.151, 3.151, 3.151]}, "guests_per_nm2": 0.71, "segregation_energy_eV": {"r²SCAN": -2.47, "PBEsol": -2.47, "RPBE": -2.3}, "resistance": {"r²SCAN": {"specific_resistance_fOhm_m2": 1.0, "conductance_per_fOhm_m2": 0.5447, "perfect_crystal's_ballistic_conductance_per_fOhm_m2": {"lower grain": 1.17, "upper grain": 1.24}, "percent_of_channels_reflected": {"lower grain": 53.4, "upper grain": 56.0}, "percent_that_must_reflect_for_want_of_a_channel_at_the_same_wavevector_of_this_cell": {"lower grain": 4.0, "upper grain": 9.0}, "change_in_the_resistance_on_every_other_k_point_percent": 1.0}, "PBEsol": {"specific_resistance_fOhm_m2": 0.951, "conductance_per_fOhm_m2": 0.5698, "perfect_crystal's_ballistic_conductance_per_fOhm_m2": {"lower grain": 1.21, "upper grain": 1.28}, "percent_of_channels_reflected": {"lower grain": 53.0, "upper grain": 55.3}, "percent_that_must_reflect_for_want_of_a_channel_at_the_same_wavevector_of_this_cell": {"lower grain": 4.0, "upper grain": 9.0}, "change_in_the_resistance_on_every_other_k_point_percent": 0.6}, "LAK": {"specific_resistance_fOhm_m2": 1.08, "conductance_per_fOhm_m2": 0.5159, "perfect_crystal's_ballistic_conductance_per_fOhm_m2": {"lower grain": 1.13, "upper grain": 1.2}, "percent_of_channels_reflected": {"lower grain": 54.4, "upper grain": 57.0}, "percent_that_must_reflect_for_want_of_a_channel_at_the_same_wavevector_of_this_cell": {"lower grain": 4.0, "upper grain": 10.0}, "change_in_the_resistance_on_every_other_k_point_percent": 1.9}}, "its_range_across_methods_as_percent_of_their_mean": 12.7, "resistivity_that_one_such_boundary_across_a_line_every_10_nm_would_add_uOhm_cm": {"r²SCAN": 10.0, "PBEsol": 9.51, "LAK": 10.8}, "the_clean_boundary": {"r²SCAN_energy_J_m2": 1.98, "specific_resistance_fOhm_m2": {"r²SCAN": 0.952, "PBEsol": 0.899, "LAK": 1.02}}, "added_resistance": {"fOhm_m2": {"r²SCAN": 0.052, "PBEsol": 0.052, "LAK": 0.055}, "as_percent_of_the_clean": {"r²SCAN": 5.5, "PBEsol": 5.8, "LAK": 5.3}, "agreement": "Every method has the resistance rise.", "fOhm_m2_on_every_other_k_point": {"r²SCAN": 0.061, "PBEsol": 0.06, "LAK": 0.061}}, "the_boundary": {"about": "In r²SCAN, against the perfect crystal with as many atoms. An atom is disturbed if its dozen or so nearest neighbours lie, as a root mean square, over 0.27 Å from their places on either side. Those counts, the distances and the holes are of the host's atoms alone. A guest's neighbours reach to 1.25 times its shortest bond to another element, allowing for the atoms' sizes.", "guests": [{"height_over_the_boundary's_plane_A": 0.3, "neighbours_A": [["Mo", 2.08], ["Mo", 2.17], ["Mo", 2.19], ["Mo", 2.27], ["Mo", 2.31], ["Mo", 2.34]], "Voronoi_volume_A3": 11.6, "Bader_charge_e": -1.27}], "the_guest_in_the_bulk": {"sort": "an added atom", "neighbours_A": [["Mo", 1.94], ["Mo", 1.94], ["Mo", 2.12], ["Mo", 2.2], ["Mo", 2.28], ["Mo", 2.42]], "Voronoi_volume_A3": 9.8, "Bader_charge_e": -1.28}, "farthest_that_a_host_atom_moved_A": 0.2, "with_the_guests": {"repeat's_area_A2": 141.8, "excess_volume_A3_per_A2": 0.26, "disturbed_atoms_per_nm2": 28.2, "thickness_of_their_layer_A": 5.2, "change_in_pairs_within_3.8_A_per_nm2": {"Mo–Mo": -9.2}, "shortest_distances_A": {"Mo–Mo": {"here": 2.4, "in_the_bulk": 2.73}}, "roomiest_hole's_distance_to_its_atoms_A": {"here": 2.18, "in_the_bulk": 1.76}}, "clean": {"repeat's_area_A2": 141.8, "excess_volume_A3_per_A2": 0.24, "disturbed_atoms_per_nm2": 29.6, "thickness_of_their_layer_A": 5.2, "change_in_pairs_within_3.8_A_per_nm2": {"Mo–Mo": -5.6}, "shortest_distances_A": {"Mo–Mo": {"here": 2.39, "in_the_bulk": 2.73}}, "roomiest_hole's_distance_to_its_atoms_A": {"here": 2.19, "in_the_bulk": 1.76}}}, "structure": {"repeat_in_the_plane_A": [[8.9117, 0.0, 0.0], [2.2279, 15.9106, 0.0]], "lower_crystal": {"fills_the_heights_below_A": -0.11, "vectors_A": [[-4.4558, 0.0, 0.0], [-2.2279, -15.9106, 0.0], [2.2279, 1.5599, 0.2206]], "atoms_A": [["Mo", 7.798, 7.955, 0.0]]}, "atoms_between_A": [["Mo", 7.797, 7.955, 0.0], ["Mo", 3.342, 7.955, 0.0], ["Mo", 10.025, 9.513, 0.229], ["Mo", 5.569, 9.512, 0.23], ["Mo", 3.344, 11.068, 0.457], ["Mo", 7.796, 11.069, 0.457], ["Mo", 10.025, 12.626, 0.687], ["Mo", 5.57, 12.627, 0.688], ["Mo", 3.34, 14.186, 0.896], ["Mo", 7.797, 14.187, 0.897], ["Mo", 10.025, 15.751, 1.095], ["Mo", 5.57, 15.751, 1.096], ["Mo", 5.57, 1.415, 1.297], ["Mo", 1.115, 1.413, 1.299], ["Mo", 7.798, 2.981, 1.516], ["Mo", 3.342, 2.981, 1.516], ["Mo", 1.113, 4.542, 1.755], ["Mo", 5.569, 4.545, 1.757], ["Mo", 7.798, 6.091, 1.995], ["Mo", 3.341, 6.09, 1.995], ["Mo", 5.569, 7.644, 2.224], ["Mo", 1.113, 7.642, 2.224], ["Mo", 7.799, 9.202, 2.437], ["Mo", 3.34, 9.201, 2.437], ["Mo", 10.025, 10.76, 2.666], ["Mo", 5.57, 10.758, 2.673], ["Mo", 3.34, 12.315, 2.901], ["Mo", 7.798, 12.315, 2.903], ["Mo", 5.57, 13.869, 3.105], ["Mo", 10.025, 13.869, 3.107], ["Mo", 3.341, 15.435, 3.287], ["Mo", 7.799, 15.437, 3.287], ["Mo", 7.797, 1.106, 3.471], ["Mo", 3.343, 1.106, 3.472], ["Mo", 1.113, 2.684, 3.696], ["Mo", 5.57, 2.684, 3.698], ["Mo", 3.339, 4.243, 3.968], ["Mo", 7.799, 4.243, 3.968], ["Mo", 5.57, 5.786, 4.254], ["Mo", 1.114, 5.789, 4.255], ["Mo", 3.345, 7.309, 4.426], ["Mo", 7.794, 7.309, 4.427], ["Mo", 5.569, 8.887, 4.634], ["Mo", 10.024, 8.88, 4.636], ["Mo", 3.337, 10.472, 4.854], ["Mo", 7.801, 10.472, 4.854], ["Mo", 5.57, 12.025, 5.141], ["Mo", 10.026, 12.018, 5.143], ["Mo", 3.344, 13.572, 5.355], ["Mo", 7.795, 13.575, 5.357], ["Mo", 5.573, 15.132, 5.475], ["Mo", 10.022, 15.13, 5.477], ["Mo", 1.114, 0.789, 5.605], ["Mo", 5.571, 0.8, 5.611], ["Mo", 3.34, 2.395, 5.844], ["Mo", 7.799, 2.393, 5.844], ["Mo", 5.568, 3.958, 6.173], ["Mo", 1.113, 3.946, 6.181], ["Mo", 7.793, 5.458, 6.56], ["Mo", 3.345, 5.459, 6.561], ["Mo", 3.336, 8.473, 6.651], ["Mo", 7.8, 8.476, 6.652], ["Mo", 1.113, 6.972, 6.835], ["Mo", 5.569, 6.97, 6.867], ["Mo", 5.568, 10.092, 7.034], ["Mo", 10.023, 10.083, 7.054], ["Mo", 7.803, 11.723, 7.376], ["Mo", 3.333, 11.72, 7.377], ["Mo", 10.024, 13.367, 7.624], ["Mo", 5.567, 13.357, 7.63], ["Mo", 3.343, 14.951, 7.704], ["Mo", 7.799, 14.971, 7.714], ["Mo", 3.351, 0.592, 7.731], ["Mo", 7.791, 0.597, 7.732], ["Mo", 1.114, 1.989, 7.896], ["Mo", 5.569, 2.041, 7.916], ["Mo", 7.784, 3.475, 8.394], ["Mo", 3.351, 3.472, 8.395], ["Mo", 5.566, 5.048, 8.853], ["Mo", 1.116, 4.807, 8.857], ["Mo", 3.387, 9.327, 8.894], ["Mo", 7.748, 9.333, 8.894], ["O", 1.095, 6.864, 9.169], ["Mo", 5.567, 11.307, 9.32], ["Mo", 10.024, 11.3, 9.327], ["Mo", 7.764, 6.61, 9.417], ["Mo", 3.375, 6.602, 9.423], ["Mo", 7.795, 13.349, 9.675], ["Mo", 3.338, 13.347, 9.679], ["Mo", 10.027, 15.485, 9.986], ["Mo", 5.56, 15.491, 9.989], ["Mo", 10.023, 8.805, 10.176], ["Mo", 5.567, 8.76, 10.223], ["Mo", 1.107, 2.078, 10.387], ["Mo", 5.563, 2.081, 10.396], ["Mo", 3.335, 10.995, 10.793], ["Mo", 7.797, 10.997, 10.794], ["Mo", 7.793, 4.26, 10.841], ["Mo", 3.338, 4.258, 10.842], ["Mo", 5.566, 13.163, 11.159], ["Mo", 10.022, 13.166, 11.161], ["Mo", 5.565, 6.362, 11.231], ["Mo", 1.108, 6.345, 11.274], ["Mo", 7.794, 15.375, 11.454], ["Mo", 3.338, 15.374, 11.462], ["Mo", 3.336, 8.478, 11.783], ["Mo", 7.792, 8.478, 11.784], ["Mo", 7.792, 1.67, 11.821], ["Mo", 3.339, 1.671, 11.823], ["Mo", 1.109, 3.873, 12.294], ["Mo", 5.565, 3.883, 12.296], ["Mo", 5.564, 10.659, 12.296], ["Mo", 10.021, 10.672, 12.301], ["Mo", 7.79, 12.871, 12.725], ["Mo", 3.337, 12.87, 12.726], ["Mo", 7.799, 6.046, 12.766], ["Mo", 3.328, 6.046, 12.766], ["Mo", 5.564, 15.08, 13.063], ["Mo", 10.018, 15.079, 13.064], ["Mo", 10.019, 8.2, 13.274], ["Mo", 5.563, 8.192, 13.294], ["Mo", 1.106, 1.343, 13.418], ["Mo", 5.563, 1.345, 13.418], ["Mo", 7.791, 10.364, 13.806], ["Mo", 3.335, 10.363, 13.806], ["Mo", 7.791, 3.531, 13.859], ["Mo", 3.334, 3.531, 13.859], ["Mo", 5.562, 12.564, 14.223], ["Mo", 10.019, 12.561, 14.227], ["Mo", 1.107, 5.714, 14.356], ["Mo", 5.563, 5.715, 14.357], ["Mo", 7.791, 14.77, 14.568], ["Mo", 3.334, 14.772, 14.572], ["Mo", 3.332, 7.886, 14.867], ["Mo", 7.793, 7.886, 14.867], ["Mo", 3.335, 1.051, 14.933], ["Mo", 7.789, 1.052, 14.934], ["Mo", 5.562, 10.059, 15.355], ["Mo", 10.018, 10.062, 15.361]], "upper_crystal": {"fills_the_heights_above_A": 15.367, "vectors_A": [[-4.4558, 0.0, 0.0], [2.228, -15.9106, 0.0], [0.0, -6.8634, 0.2206]], "atoms_A": [["Mo", 10.018, 10.08, 15.257]]}}, "run_times": ["relaxations of the guest in the boundary's holes, on the learned potential PET-MAD (276 atoms): 1,483 s on 32 vCPUs (AMD EPYC).", "r²SCAN relaxation of the boundary with its guest, in our DFT code (276 atoms): 26 s on one H200.", "r²SCAN single points of the grains' perfect crystals, in our DFT code (1 atoms): 9 s on one H200.", "r²SCAN relaxation of the clean boundary, in our DFT code (274 atoms): 12 s on one H200.", "relaxations of the guest in the perfect crystal's holes, on the learned potential PET-MAD (145 atoms): 72 s on 32 vCPUs (AMD EPYC).", "r²SCAN relaxation of the guest in the perfect crystal, in our DFT code, 3 runs (144 to 145 atoms): 22 to 33 s each on one H200.", "r²SCAN single point of the perfect supercell, in our DFT code, 2 runs (144 atoms): 8 to 79 s each on one H200.", "r²SCAN single point of the guest in the perfect crystal, in our DFT code (145 atoms): 90 s on one H200.", "PBEsol relaxation of the bulk, in our DFT code (1 atoms): 7 s on 16 vCPUs (AMD EPYC).", "PBEsol single point of the guest in the perfect crystal, in our DFT code (145 atoms): 57 s on one H200.", "PBEsol single point of the perfect supercell, in our DFT code (144 atoms): 38 s on one H200.", "RPBE relaxation of the bulk, in our DFT code (1 atoms): 9 s on 16 vCPUs (AMD EPYC).", "RPBE single point of the guest in the perfect crystal, in our DFT code (145 atoms): 58 s on one H200.", "RPBE single point of the perfect supercell, in our DFT code (144 atoms): 38 s on one H200.", "r²SCAN single point of the bicrystal with its guests, in our DFT code (276 atoms): 159 s on one H200.", "r²SCAN single points of the grains' perfect crystals, in our DFT code (1 atoms): 15 s on one H100.", "PBEsol single point of the bicrystal with its guests, in our DFT code (276 atoms): 85 s on one H200.", "PBEsol single points of the grains' perfect crystals, in our DFT code (1 atoms): 26 s on one H200.", "RPBE single point of the bicrystal with its guests, in our DFT code (276 atoms): 85 s on one H200.", "RPBE single points of the grains' perfect crystals, in our DFT code (1 atoms): 10 s on one H200.", "r²SCAN single point of the bicrystal, in our DFT code (274 atoms): 152 s on one H200.", "PBEsol single point of the bicrystal, in our DFT code (274 atoms): 77 s on one H200.", "RPBE single point of the bicrystal, in our DFT code (274 atoms): 82 s on one H200.", "r²SCAN transmission in our DFT code, 2 runs (410 to 411 atoms): 471 to 498 s each on one H200.", "PBEsol transmission in our DFT code, 2 runs (410 to 411 atoms): 430 to 476 s each on one H200.", "LAK transmission in our DFT code, 2 runs (410 to 411 atoms): 513 to 521 s each on one H200.", "r²SCAN relaxation of the boundary with its guests taken out again, in our DFT code (274 atoms): 19 s on one H200."]}